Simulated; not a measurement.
{"step": "cyclo[C(O)CH2CH2CHCHCH2CH2CH]* → cyclo[C(O)CH2CHCHCHCH2CH2CH]* + H*", "face": "Cu(111)", "about": "Part of a network of reactions for the thermal atomic layer deposition of Cu on itself. The slab was cut from the crystal at rev-vdW-DF2's lattice (a = 3.608 Å), and is 6.2 Å thick, with its lowest 50% of atoms held. In rev-vdW-DF2's tests of this slab with Cl, CO and an adatom, a finer k-mesh than the energies' moved an energy of adsorption by up to 0.02 eV (1.4%), a wider cell (where the site was the same) by 0.03 eV (2.2%), and more held layers by 0.04 eV (3.0%), where the percentages are of those energies' mean size.", "method": "Plane-wave PAW DFT in our DFT code. rev-vdW-DF2 made the structures and vibrations, from starts that learned potentials proposed, and r²SCAN+rVV10, optB88-vdW and RPBE are single points on those structures. optB88-vdW is close kin to rev-vdW-DF2, so their agreement shows little, and RPBE has no dispersion, so it binds large fragments too weakly. A star marks what is adsorbed. Each fragment is alone in its cell on a clean face, where a film that grows is crowded and rough. Energies are electronic, with no zero-point energy unless they say so. The slab is Cu64, with its lowest 32 atoms held, in a cell of 0.90 nm² by 25 Å, with a dipole correction. Its k-mesh is 2×2 shifted for structures and 4×4 shifted for energies, which are extrapolated from a Gaussian smearing of 0.2 eV. Each energy had a search for lower electronic states. rev-vdW-DF2's also tested for a magnet, and the other methods have spin only where it found one. Wavenumbers are with the slab held still, so by the reduced mass the stretch of a bond to one of its atoms is too low, by up to about half where that atom is much the lighter. Reactants and products are each at their lowest found, and apart, from runs that aren't among those timed here. Atoms count as bonded within 1.22 times the sum of their covalent radii plus 0.1 Å, and hollows of different stacking aren't told apart.", "search": "The learned potential PET-MAD began 18 scans and 40 guesses with the bonds half made, and refined the lowest, which it also tried at 24 other places. Another learned potential climbed from 32 copies of the lowest tops. DFT tried 2 of the lowest paths, and a lower one may exist. Moves between sites and conformers are taken to be faster than the step. One calculator jumped between all these structures, which is the likely cause of any warning on its trajectory's energy.", "known_errors": ["Against 15 barriers of small molecules on Ru, Rh, Ir and NiAl, derived from measurements (three are those of functionals that match molecular beams, one of them RPBE), the mean absolute error was 0.41 eV (46% of the mean size) in rev-vdW-DF2, 0.50 (55%) in r²SCAN+rVV10, 0.35 (39%) in optB88-vdW and 0.16 (18%) in RPBE. On average rev-vdW-DF2 put the 7 from the gas 0.56 eV (77%) too low, the 5 splittings on the surface 0.29 eV (31%) too low and the 3 recombinations 0.28 eV (22%) too high. In rev-vdW-DF2, 29 differences between them of over 0.2 eV (0.87 on average) were 58% off, and 86% had the right sign. So rev-vdW-DF2 missed our pass mark (0.2 eV and 25%, with differences under 50% off and 85% right in sign). RPBE met it. Trends between faces are barely tested. No measured case had a halogen, a precursor or a large ligand, or was on Mo or a silicide.", "A random 162 steps were searched again on PET-MAD alone, about three times as hard and from another seed. In rev-vdW-DF2 its top was over 0.1 eV lower (about 14% of a typical barrier) in 24, and that much higher in 11. Only 10 of the lower ones were converged saddles that lead to the products, and those were at most 0.5 eV lower.", "As a test of the program alone, VASP made r²SCAN+rVV10 single points on the same structures for 1099 steps of smaller fragments without spin. Its barriers differed from our DFT code's by a mean 0.004 eV (0.6% of their mean size), and by at most 0.03."], "outcome": "The top is a saddle that was converged on DFT's forces, with a negative curvature along its mode. DFT relaxations from its two sides gave the structures before and after it. Those could stop at 0.05 eV/Å, so either may be a shelf and no true minimum.", "top_above_the_reactants_eV": {"rev-vdW-DF2": 1.0, "r²SCAN+rVV10": 0.79, "optB88-vdW": 1.18, "RPBE": 1.5, "range": "0.71 eV, 64% of their mean size (0.39 eV without RPBE)"}, "reaction_energy_eV": {"rev-vdW-DF2": 0.34, "r²SCAN+rVV10": 0.05, "optB88-vdW": 0.47, "RPBE": 0.8, "range": "0.75 eV, 181% of their mean size (0.42 eV without RPBE)", "signs": "agree"}, "rates": {"about": "By transition-state theory, at kT/h over the highest in free energy of the top and the two sides, with no tunnelling, diffusion or count of equivalent paths. Where two fragments meet, a constant is per site, and is to be multiplied by both coverages. The adsorbate's atoms vibrate harmonically on a rigid slab, with imaginary modes and those under 50 cm⁻¹ raised to that, which understates the entropy of what is loosely bound.", "°C": [200, 300, 400], "forward": {"rev-vdW-DF2_zero_point_change_to_the_top_eV": -0.19, "rev-vdW-DF2_prefactor_over_the_top_at_300_°C_per_s": "1.1e+12", "log10_rate_constant_per_s": {"rev-vdW-DF2": [3.3, 4.9, 6.0], "r²SCAN+rVV10": [5.5, 6.7, 7.6], "optB88-vdW": [1.4, 3.3, 4.7], "RPBE": [-2.0, 0.5, 2.3], "range": [7.5, 6.2, 5.3], "range_without_RPBE": [4.1, 3.4, 2.9]}}, "backward": {"rev-vdW-DF2_zero_point_change_to_the_top_eV": -0.04, "rev-vdW-DF2_prefactor_over_the_top_at_300_°C_per_s": "7.4e+12", "log10_rate_constant_per_s": {"rev-vdW-DF2": [6.1, 7.4, 8.2], "r²SCAN+rVV10": [5.3, 6.7, 7.6], "optB88-vdW": [5.7, 7.0, 7.9], "RPBE": [5.8, 7.1, 8.0], "range": [0.8, 0.7, 0.6], "range_without_RPBE": [0.8, 0.7, 0.6]}}}, "in_rev-vdW-DF2": {"apart": {"cyclo[C(O)CH2CH2CHCHCH2CH2CH]*": "O to 1 Cu; C to 1 Cu", "H*": "H to 3 Cu", "cyclo[C(O)CH2CHCHCHCH2CH2CH]*": "O to 2 Cu; C to 1 Cu (×3)"}, "along_the_path": {"before": {"eV_against_the_top_on_the_structures_mesh": -0.91, "parting_C15–H17_Å": 1.11, "bonded": "O to 2 Cu; C to 1 Cu"}, "top": {"eV_against_the_top_on_the_structures_mesh": 0.0, "parting_C15–H17_Å": 1.62, "bonded": "O to 2 Cu; C to 1 Cu (×3); H to 1 Cu"}, "after": {"eV_against_the_top_on_the_structures_mesh": -0.38, "parting_C15–H17_Å": 2.45, "bonded": "O to 2 Cu; C to 1 Cu (×5); H to 3 Cu"}}, "at_the_top": {"bonds_to_the_slab_Å": {"O1–Cu(s)": [2.09, 2.14], "C3–Cu(s)": [2.26], "C11–Cu(s)": [2.15], "C15–Cu(s)": [2.32], "H17–Cu(s)": [1.64]}, "own_bonds_Å": {"O1–C2": 1.32, "C2–C3": 1.39, "C3–C5": 1.51, "C5–C8": 1.53, "C8–C11": 1.52, "C11–C13": 1.42, "C13–C15": 1.45, "C2–C18": 1.52, "C15–C18": 1.52}, "bader_charge_e": -0.79, "bader_charges_e": {"O1": -1.12, "C2": 0.6, "C3": -0.14, "C5": 0.05, "C8": 0.06, "C11": -0.12, "C13": -0.11, "C15": -0.09, "C18": 0.04}, "work_function_eV": {"clean": 5.02, "with_it": 3.73}, "d_band_centre_of_the_bonded_atoms_when_clean_eV": -2.44, "largest_move_of_a_slab_atom_Å": 0.19, "wavenumbers_cm-1": "1023i 77 82 102 149 175 182 213 238 273 281 296 322 430 486 500 574 610 626 686 722 765 805 827 850 873 909 948 976 982 1021 1064 1121 1150 1175 1210 1224 1243 1256 1272 1302 1328 1342 1367 1398 1412 1420 1427 1444 1497 2796 2848 2881 2888 2911 2952 2958 2994 2996 3014", "structure_Å": "O1 0.00 0.00 1.72; C2 0.16 -1.18 2.29; C3 -0.80 -2.18 2.18; H4 -1.80 -1.77 1.93; C5 -0.88 -3.51 2.88; H6 -1.49 -3.40 3.79; H7 -1.48 -4.18 2.23; C8 0.40 -4.26 3.27; H9 0.08 -5.29 3.52; H10 0.79 -3.84 4.21; C11 1.57 -4.40 2.32; H12 1.99 -5.42 2.35; C13 2.60 -3.44 2.15; H14 3.61 -3.86 2.03; C15 2.61 -2.01 2.39; H16 3.59 -1.66 2.73; H17 2.73 -0.94 1.18; C18 1.45 -1.31 3.09; H19 1.24 -1.81 4.05; H20 1.76 -0.28 3.32; Cu(s) 1.36 0.14 0.07; Cu(s) -1.24 0.13 0.04; Cu(s) 0.00 -2.23 0.06; Cu(s) 1.33 -4.40 0.18; Cu(s) 2.64 -2.14 0.08"}}, "run_times": ["a search for a fragment's poses with the learned potential PET-MAD (84 atoms): 827 s on 16 vCPUs (AMD EPYC).", "a search for a step's saddles with the learned potential PET-MAD (84 atoms): 716 s on 16 vCPUs (AMD EPYC).", "rev-vdW-DF2 search for a saddle and its ends in our DFT code, with the learned potential PET-MAD choosing the steps (84 atoms): 871 s on 16 vCPUs (Intel Xeon).", "rev-vdW-DF2 relaxation of a slab in our DFT code (64 atoms): 33 s on 16 vCPUs (AMD EPYC).", "rev-vdW-DF2 single point on a slab in our DFT code, with a search for lower electronic states, 3 runs (64 to 84 atoms): 22 to 346 s each on 16 vCPUs (AMD EPYC).", "r²SCAN+rVV10 single point on a slab in our DFT code, with a search for lower electronic states, 2 runs (64 to 84 atoms): 210 to 411 s each on 16 vCPUs (AMD EPYC, Intel Xeon).", "optB88-vdW single point on a slab in our DFT code, with a search for lower electronic states, 2 runs (64 to 84 atoms): 73 to 106 s each on 16 vCPUs (AMD EPYC, Intel Xeon).", "RPBE single point on a slab in our DFT code, with a search for lower electronic states, 2 runs (64 to 84 atoms): 50 to 141 s each on 16 vCPUs (AMD EPYC, Intel Xeon).", "searches for saddles and their ends with a learned potential, and not DFT (84 atoms): 7 s on one shared H100.", "rev-vdW-DF2 force constants of an adsorbate by finite differences in our DFT code, 4 runs (84 atoms): 400 to 1,345 s each on 16 vCPUs (AMD EPYC, Intel Xeon)."]}